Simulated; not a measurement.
{"formula": "Mn3Au5", "space_group": "P4/mmm", "property": "plasma frequency and Fermi velocity", "method": {"name": "r²SCAN", "program": "The DFT code and BoltzTraP2 26.3.1", "known_error": "In our tests on 28 metals, its plasma frequencies missed the measured ones by 13% in the median and were mostly too high, most of all in the magnets Fe and FeSn, at 1.7 and 2.6 times the measured."}, "notes": ["BoltzTraP2 interpolated the bands from 525 irreducible k-points. The sums over the Fermi surface are at 300 K, without spin–orbit coupling. The plasma frequency is Drude's, unscreened. All electrons are taken to have one mean free path λ, which isn't calculated. Correlations that make electrons heavier are left out.", "These are the figures of the magnetic order that is given, and can change much with that order.", "The remaining notes are on the crystal's structure and ground state.", "r²SCAN can give a metal moments that are too large, or that the real one lacks, and can choose the wrong order.", "r²SCAN's large moments on Mn made several metals' volumes over 5% too large in our tests."], "structure": {"cell": {"a": 3.379, "c": 11.681}, "sites": [["Mn", "1a", 0, 0, 0], ["Mn", "2h", 0.5, 0.5, 0.3726], ["Au", "1b", 0, 0, 0.5], ["Au", "2g", 0, 0, 0.2562], ["Au", "2h", 0.5, 0.5, 0.1204]], "relaxed_in": "r²SCAN", "starting_structure": "a calculated one from the Alexandria database"}, "values": {"plasma_frequency_eV": 5.15, "rms_fermi_velocity_1e5_m_per_s": 7.23, "resistivity_times_mean_free_path_1e-16_ohm_m2": 14.1, "lowest_plasma_frequency_eV": 3.51, "highest_plasma_frequency_eV": 5.8, "resistivity_times_mean_free_path_along_best_axis_1e-16_ohm_m2": 11.5, "resistivity_times_mean_free_path_along_worst_axis_1e-16_ohm_m2": 25.8}, "ground_state": {"method": "r²SCAN", "program": "dft", "energy_above_hull_meV_per_atom": 2, "magnetic_order": "antiferromagnetic"}, "notes_on_the_results": {"notes": ["The plasma frequency is 5.80 eV in the ab plane and 3.51 along c, with a root mean square of 5.15. On their own k-mesh, these sums have 0.32 states per eV and atom at the Fermi level.", "The resistivity times λ is 11.5 × 10⁻¹⁶ Ω m² in the ab plane and 25.8 along c, with a harmonic mean of 14.1."]}, "run_times": {"this_property": ["r²SCAN single point with band energies, 11 runs (16 atoms, 484 k-points, spin-polarised): from 35 s (bands at 49 k-points) to 69 s (bands at 263 k-points) on 16 vCPUs (AMD EPYC), summing to 10 min.", "BoltzTraP2, band interpolation and Boltzmann transport, 4 runs (16 atoms, 18 bands): from 13 s (49 irreducible k-points) to 17 s (220 irreducible k-points) on 4 vCPUs (AMD EPYC), summing to 57 s.", "Together these used 2.7 vCPU-hours."]}}